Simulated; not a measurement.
{"formula": "SnBSe3", "space_group": "P1", "property": "Bader charges", "method": {"name": "r²SCAN+rVV10, with Bader's analysis of the density", "program": "our DFT code", "known_error": "In our tests on over 100 crystals, our DFT code's and VASP's mean charges of an element differed by 0.01 e in the median, and by about 0.3 e at most, in perchlorates, where our DFT code's match a calculation with all the electrons."}, "notes": ["Sites are numbered by element in the order of the structure's list, and are given only where an element's atoms differ by 0.05 e or more.", "A Bader charge is not an oxidation state: in a salt it's usually smaller, and in an alloy it also counts how the atoms share the space.", "Our own script averages the atoms' charges, and gives any maximum of the density on a bond between two like atoms of a non-metal or metalloid to those atoms.", "The values leave out spin–orbit coupling."], "caution": "The crystal's structure or ground state is in some doubt; see the notes after the results.", "values": {"mean_charges_e": {"Sn": 0.91, "B": 0.79, "Se": -0.56}, "charges_of_unlike_sites_e": {"Se1": -0.36, "Se2": -0.4, "Se3": -0.67, "Se4": -0.65, "Se5": -0.61, "Se6": -0.69}, "mean_basin_volumes_Å3": {"Sn": 28.4, "B": 6.8, "Se": 29.4}}, "structure": {"cell": {"a": 6.45, "b": 6.725, "c": 6.816, "alpha": 97.11, "beta": 115.79, "gamma": 105.38}, "sites": [["Sn", "1a", 0, 0, 0], ["Sn", "1a", 0.4693, 0.5742, 0.3275], ["B", "1a", 0.3356, 0.3229, 0.8059], ["B", "1a", 0.8563, 0.3913, 0.7719], ["Se", "1a", 0.0042, 0.6631, 0.6865], ["Se", "1a", 0.4182, 0.654, 0.8976], ["Se", "1a", 0.4679, 0.2164, 0.0933], ["Se", "1a", 0.4722, 0.2446, 0.5972], ["Se", "1a", 0.9563, 0.1648, 0.6336], ["Se", "1a", 0.9803, 0.4548, 0.1128]], "relaxed_in": "r²SCAN+rVV10", "starting_structure": "a calculated one from the Alexandria database"}, "ground_state": {"method": "r²SCAN+rVV10", "program": "our DFT code", "energy_above_hull_meV_per_atom": 121, "magnetic_order": "none"}, "notes_on_the_results": {"notes": ["The remaining notes are on the crystal's structure and ground state.", "At its size, the gap in r²SCAN+rVV10 is typically 20 to 40% too narrow, by our tests, and can be under half the real one."]}, "run_times": {"this_property": ["Our DFT code, r²SCAN+rVV10 single point with Bader charges (10 atoms, 180 k-points): 24 s on 16 vCPUs (AMD EPYC)."]}}